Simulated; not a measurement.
{"what": "the O 1s and In 3d XPS lines at a defect", "defect": "interstitial O", "place": "3.2 Å into the amorphous InGaZnO₄ from interface 2, amorphous InGaZnO₄ over amorphous SiO₂", "stack": "amorphous SiO₂ on amorphous InGaZnO₄", "series": ["XPS lines: interstitial O in a stack of amorphous SiO₂ on amorphous InGaZnO₄, by its depth at interface 2, amorphous InGaZnO₄ over amorphous SiO₂"], "model": "The clean cell has 245 atoms and is 11.0 × 11.0 Å in the plane. It repeats 14 Å of amorphous InGaZnO₄ and 12 Å of amorphous SiO₂, with no vacuum. The periodic stack has 14 Å of amorphous InGaZnO₄ and 12 Å of amorphous SiO₂, with two abrupt interfaces and no hydrogen. Both glasses were melted and quenched together, with walls to keep their cations from mixing, on the learned potential NEP89, and then annealed on the learned potential PET-MAD, while a restraint kept the layers from polarising along the normal. This one was chosen from 8 that r²SCAN relaxed, by their energies, gaps, built-in fields and odd coordinations. r²SCAN aged it by keeping whichever of 644 local disturbances lowered it, and relaxed its atoms and its period at a fixed area. The disorder of so small a cell leaves a built-in field of about 0.6 V/nm in the amorphous SiO₂, in r²SCAN. It is one model of many possible local structures.", "method": "XPS binding energies by ΔSCF in VASP 6.6.1, with plane waves to 420 eV and PAW potentials, in the screened hybrid HSE06, the meta-GGA r²SCAN and the GGA PBEsol, each self-consistent. A binding energy is the total energy with one core electron taken from one atom, less the ground state's, with the atoms held. The valence electrons relax about the hole. The hole is spherical and has no spin, and the other core electrons are frozen, so there are no multiplets, spin–orbit splittings, satellites or widths. The structures were relaxed beforehand in our DFT code's HSE06. The runs have the one k-point (¼, ¼, ¼). The electron leaves the cell, and the hole's periodic images are removed by this study's own solution of Komsa and Pasquarello's model, with the layers' calculated optical permittivities. That leaves a lone hole at its nearest interface, with the thick layer on each side going on for ever, and with any layer of under 8.5 Å between them as it is. No layer has free carriers. The defect has the lowest form that a search found near its site, from starts that were built by rule or proposed by learned potentials. It's named as it was built, and its bonds show what it became. Only a few of the added and near atoms have a hole. Most near ones were picked for a bond to an added atom or for the largest change of their potential in our DFT code, so they aren't typical. Each charge has the spin that a search for lower electronic states found in our DFT code, and keeps it with the hole. Of the charges that stayed at the defect, those given are up to three that HSE06 has lowest as the Fermi level crosses the upper half of the gap of amorphous InGaZnO₄, with the one at its top, and the neutral one of a bare O vacancy. None under −4 was tried, and those over +4 only for some impurities and added protons. The defect's own images are removed by that model too, with static permittivities, and its cell is lined up with the clean stack at the far atoms. The PAW files are Ga_d, In_d, O, Si_GW and Zn. VASP's warning from BRMIX comes once, as a charged cell's run starts from neutral atoms' densities, and is harmless there. Where mixing didn't settle, a run went on by direct minimisation, and any error from FEXCP is that first try's.", "known_errors": "Against measurements, this study's HSE06 values (r²SCAN's at metals) were off on average by 0.32 eV (28.4%) in 55 shifts of atoms at interfaces or defects (with the right sign in 50 of the 51 of 0.3 eV or more), 0.33 eV (12.1%) in 16 shifts between layers (with the right sign in 16 of the 16 of 0.3 eV or more) and 0.42 eV (42% of a typical shift of 1 eV) in 38 lines counted from another element's or from a metal's Fermi level. Our marks are 25% with nine right signs in ten for each of the first two groups, and 0.5 eV for the third. By those, the first misses. Without GeO₂'s values, whose miss led us to change Ge's PAW file, the first group was 0.29 eV (26.6%) off, and the first misses. 49 more measured values have no calculated one. A measured peak's assignment to a bonding is itself often inferred, and some were measured on another shell, as Ga's and Ge's 3d. Of the shifts in the first two groups, O's 12 were 0.50 eV (32.1%) off; In's 2 were 0.20 eV (41%) off, too small. As a test of the frozen core, HSE06's shifts between gas molecules were set against all-electron ΔSCF in PySCF: O 1s was, on average over 15 shifts, 0.02 eV (1%) off; In 3d was, in one shift, within 0.01 eV (1%). In r²SCAN, a cell of twice the area moved six shifts in three clean stacks by up to 0.04 eV (4% of a shift of 1 eV), and a 4 × 4 mesh of k-points by up to 0.01. A shift between two layers includes this model's interface dipole. Its error can only be judged from the band offsets, which have the functional's own error too. In our DFT code's HSE06 its barrier for holes from amorphous InGaZnO₄ into amorphous SiO₂, as a mean over its interfaces, is 0.81 eV (51%) under one laboratory's measurement. Over this study's defects the size checks average 0.02, 0.03 and 0.07 eV at charges 0, ±1 and ±2 (about 9, 3 and 6% of the initial-state changes), though far-reaching forms have none. At ±3 and ±4, where few have one, the correction for the defect's images averages 0.4 eV (25%). No higher charge has one, so those are the least sure. ", "notes": ["With the defect in charge +1, 10 bonds beyond the defect's own atoms have formed or broken, so the changes include a rearrangement of the stack.", "With the defect in charge 0, 9 bonds beyond the defect's own atoms have formed or broken, so the changes include a rearrangement of the stack.", "With the defect in charge −2, 5 bonds beyond the defect's own atoms have formed or broken, so the changes include a rearrangement of the stack.", "An unpaired electron splits the lines of the atoms that it lies on, and the values are of the mean.", "No value is given where it wasn't run, as r²SCAN's hole had drawn electrons into an empty level. That is so in HSE06 for O246 in charge +1 and O88 in charge +1.", "No value is given where the hole pulls an empty level under the filled ones, and draws electrons into it, which sudden photoemission need not do. That is so in r²SCAN and PBEsol for O246 in charge +1 and O88 in charge +1.", "No value is given where the far atoms' levels don't move as a lone hole would move them, so that its images can't be removed. That is so in PBEsol for In38 in charge +1 and O88 in charge 0."], "conventions": "A shift is positive where the binding energy is higher, and counts from a layer's mean line in the clean stack: O 1s and In 3d from that of the amorphous InGaZnO₄. A mean line is that of the layer's regular inner atoms, with their mean initial state and the mean screening of up to three of them. A shift's initial-state part is that of the core's Kohn–Sham level in the ground state, and its final-state part is the rest, which comes from how the hole is screened. Each binding energy is calculated as a difference from the same line in a gas, and put on an absolute scale by the measured O 1s at 539.9 eV in H₂O (as given in Huang, J. Chem. Theory Comput., 20, 7990, 2024). A shift uses no measured value. The valence edge of amorphous InGaZnO₄ is its bulk's, at the layer's middle in the clean stack, in each functional's own bands, and a crystal's includes spin–orbit coupling. Its distance from this cell's last filled level is our DFT code's, with r²SCAN's for PBEsol. A measurement from the Fermi level is higher by that level's height over the edge. An IAO charge is an atom's charge in our DFT code's intrinsic atomic orbitals, in HSE06, without the hole. Atoms keep their numbers in the clean stack. A depth counts from the plane that divides two layers, which an interface's own atoms can lie on either side of. Interface 1 is amorphous InGaZnO₄ under amorphous SiO₂. Interface 2 is amorphous InGaZnO₄ over amorphous SiO₂. Added atoms follow the last. A change is an atom's binding energy with the defect, less its own in the clean stack. Places in Å count from the defect's centre, with z across the layers.", "mean_lines_of_the_clean_stack": [{"line": "In 3d", "layer": "amorphous InGaZnO₄", "inner_atoms": 8, "of_which_a_hole_counts_in_the_mean": 3, "shift_eV": "the zero", "In 3d binding energy from the valence edge of amorphous InGaZnO₄, less that of gaseous InCl₃ from the vacuum, eV": {"HSE06": -11.27, "r²SCAN": -10.46, "PBEsol": -10.17}, "standard_deviation_of_their_initial_state_shifts_in_PBEsol_eV": 0.14, "slope_of_the_layer's_initial_state_shifts_along_z_in_PBEsol_eV_per_nm": -0.1, "part of the line that is screening by the other layers, in the continuum model, eV": 0.06}, {"line": "O 1s", "layer": "amorphous InGaZnO₄", "inner_atoms": 48, "of_which_a_hole_counts_in_the_mean": 3, "shift_eV": "the zero", "O 1s binding energy from the valence edge of amorphous InGaZnO₄, eV": {"HSE06": 527.8, "r²SCAN": 528.65, "PBEsol": 529.04}, "standard_deviation_of_their_initial_state_shifts_in_PBEsol_eV": 0.29, "slope_of_the_layer's_initial_state_shifts_along_z_in_PBEsol_eV_per_nm": -0.1, "part of the line that is screening by the other layers, in the continuum model, eV": 0.04}, {"line": "O 1s", "layer": "amorphous SiO₂", "inner_atoms": 37, "of_which_a_hole_counts_in_the_mean": 3, "shift_eV": {"HSE06": 1.6, "r²SCAN": 1.64, "PBEsol": 1.53}, "O 1s binding energy from the valence edge of amorphous InGaZnO₄, eV": {"HSE06": 529.41, "r²SCAN": 530.29, "PBEsol": 530.57}, "standard_deviation_of_their_initial_state_shifts_in_PBEsol_eV": 0.22, "slope_of_the_layer's_initial_state_shifts_along_z_in_PBEsol_eV_per_nm": 0.53, "part of the line that is screening by the other layers, in the continuum model, eV": -0.09}], "the_same_atoms_in_the_clean_stack": [{"atom": "O88", "place": "3.9 Å into the amorphous InGaZnO₄ from interface 2", "bonds_angstrom": {"Ga3": 1.836, "Zn60": 2.022, "In40": 2.121}, "bond_angles_degrees": [91, 113, 120], "iao_charge": -0.95, "O 1s shift, eV": {"HSE06": -0.03, "r²SCAN": -0.03, "PBEsol": -0.06}, "parts_of_PBEsol's_shift_eV": {"initial_state": -0.09, "final_state": 0.03}}, {"atom": "In38", "place": "4.8 Å into the amorphous InGaZnO₄ from interface 2", "bonds_angstrom": {"O125": 2.011, "O204": 2.085, "O68": 2.101, "O98": 2.146, "O189": 2.149}, "iao_charge": 1.16, "In 3d shift, eV": {"HSE06": -0.11, "r²SCAN": -0.12, "PBEsol": -0.09}, "parts_of_PBEsol's_shift_eV": {"initial_state": -0.1, "final_state": 0.01}}], "with_the_defect": [{"charge": "+1", "net_spin_moment_mu_B": 1, "hirshfeld_spins_in_dft's_HSE06": {"O88": 0.41, "O246": 0.53}, "Fermi levels at which our DFT code's HSE06 has it lowest of the charges that stayed at the defect, in eV over the valence edge of amorphous InGaZnO₄ where that layer comes nearest, in a gap of 2.62 eV": [0.0, 1.53], "place": "2.7 Å into the amorphous InGaZnO₄ from interface 2", "new_bonds_angstrom": {"Ga3–O119": 1.91, "In23–O246": 2.49, "In29–O211": 2.15, "In39–O246": 2.43, "O88–O246": 1.3}, "broken_bonds_angstrom": {"Ga3–O88": 2.37, "Ga6–O81": 2.45, "Ga7–O68": 2.62, "In29–O119": 4.01, "In29–O122": 3.53, "In35–O119": 2.98, "Zn59–O117": 2.62, "Zn60–O88": 2.66}, "atoms_with_a_hole": [{"atom": "O246", "which": "added", "place": "2.7 Å into the amorphous InGaZnO₄ from interface 2", "bonds_angstrom": {"O88": 1.297, "In39": 2.433, "In23": 2.488}, "bond_angles_degrees": [96, 116, 138], "iao_charge": -0.19}, {"atom": "O88", "which": "bonded to the added O", "place": "3.8 Å into the amorphous InGaZnO₄ from interface 2", "bonds_angstrom": {"O246": 1.297, "In40": 2.367}, "bond_angles_degrees": [121], "iao_charge": -0.25}, {"atom": "In38", "which": "4.2 Å from the defect's centre", "place": "4.7 Å into the amorphous InGaZnO₄ from interface 2", "bonds_angstrom": {"O125": 2.024, "O204": 2.081, "O189": 2.133, "O68": 2.134, "O98": 2.145}, "iao_charge": 1.18, "In 3d shift, eV": {"HSE06": 0.04, "r²SCAN": 0.02}, "change_eV": {"HSE06": 0.15, "r²SCAN": 0.14}}], "near_atoms_angstrom": {"O246": [0.0, 0.0, 0.0], "O88": [-0.33, -0.48, 1.16], "In39": [-1.79, 0.13, -1.64], "In23": [1.32, 1.91, -0.88], "O92": [-0.66, 1.94, -1.59], "O75": [2.26, 0.38, -1.79], "O117": [-2.94, -0.19, 0.02], "O228": [-0.49, -1.16, -2.73], "Zn60": [-0.31, 1.91, 2.33], "O134": [1.74, -2.47, -0.49], "Ga3": [-2.41, -1.62, 1.07], "O98": [1.01, 2.85, 0.94], "In40": [1.28, -0.81, 2.85], "Zn44": [0.55, -3.1, 0.88], "O133": [-1.33, -3.02, 0.57], "O68": [1.33, 1.18, 2.93], "O106": [-2.01, 2.5, 1.71], "In38": [2.81, 2.43, 2.02]}, "PBEsol's initial-state changes of the near atoms' lines, with no hole, eV": {"O88 1s": 3.05, "In39 3d": -0.14, "In23 3d": -0.12, "O92 1s": 0.03, "O75 1s": 0.03, "O117 1s": -0.5, "O228 1s": 0.26, "Zn60 2p": 0.73, "O134 1s": 0.26, "Ga3 2p": 0.0, "O98 1s": -0.06, "In40 3d": 0.38, "Zn44 2p": 0.04, "O133 1s": 0.05, "O68 1s": 0.31, "O106 1s": 0.26}}, {"charge": "0", "net_spin_moment_mu_B": 0, "Fermi levels at which our DFT code's HSE06 has it lowest of the charges that stayed at the defect, in eV over the valence edge of amorphous InGaZnO₄ where that layer comes nearest, in a gap of 2.62 eV": [1.53, 2.34], "place": "3.2 Å into the amorphous InGaZnO₄ from interface 2", "new_bonds_angstrom": {"Ga3–O119": 1.94, "In29–O211": 2.17, "In39–O88": 2.35, "In40–O246": 2.21, "O88–O246": 1.46}, "broken_bonds_angstrom": {"Ga7–O68": 2.75, "In29–O119": 3.95, "In29–O122": 3.37, "In35–O119": 2.8, "In40–O88": 2.93, "Zn60–O62": 2.68}, "atoms_with_a_hole": [{"atom": "O246", "which": "added", "place": "3.2 Å into the amorphous InGaZnO₄ from interface 2", "bonds_angstrom": {"O88": 1.457, "In40": 2.209}, "bond_angles_degrees": [104], "iao_charge": -0.5, "O 1s shift, eV": {"HSE06": 1.29, "r²SCAN": 1.24, "PBEsol": 1.16}, "parts_of_PBEsol's_shift_eV": {"initial_state": 1.07, "final_state": 0.09}}, {"atom": "O88", "which": "bonded to the added O", "place": "3.3 Å into the amorphous InGaZnO₄ from interface 2", "bonds_angstrom": {"O246": 1.457, "Zn60": 2.133, "Ga3": 2.252, "In39": 2.346}, "iao_charge": -0.55, "O 1s shift, eV": {"HSE06": 1.61, "r²SCAN": 1.59}, "change_eV": {"HSE06": 1.63, "r²SCAN": 1.62}}, {"atom": "In38", "which": "3.8 Å from the defect's centre", "place": "4.8 Å into the amorphous InGaZnO₄ from interface 2", "bonds_angstrom": {"O125": 2.012, "O68": 2.115, "O204": 2.12, "O189": 2.124, "O98": 2.151}, "iao_charge": 1.17, "In 3d shift, eV": {"HSE06": -0.13, "r²SCAN": -0.14, "PBEsol": -0.1}, "parts_of_PBEsol's_shift_eV": {"initial_state": -0.13, "final_state": 0.03}, "change_eV": {"HSE06": -0.02, "r²SCAN": -0.02, "PBEsol": -0.02}, "parts_of_PBEsol's_change_eV": {"initial_state": -0.03, "final_state": 0.01}}], "near_atoms_angstrom": {"O246": [0.0, 0.0, 0.0], "O88": [-1.41, 0.34, 0.1], "In40": [0.62, -0.36, 2.09], "In23": [0.86, 2.02, -1.3], "Zn44": [-0.09, -2.58, 0.16], "Zn60": [-1.12, 2.09, 1.29], "O134": [1.21, -2.24, -1.2], "O68": [0.44, 1.63, 2.35], "O227": [2.56, -0.87, 1.21], "O75": [1.76, 0.63, -2.42], "O89": [-0.57, -2.05, 2.32], "In39": [-2.36, 0.43, -2.04], "O92": [-1.07, 2.07, -2.17], "O133": [-1.98, -2.55, -0.03], "O98": [0.29, 3.25, 0.27], "Ga3": [-3.05, -1.15, 0.47], "Ga15": [2.78, -1.74, -0.46], "In38": [1.98, 2.83, 1.53]}, "PBEsol's initial-state changes of the near atoms' lines, with no hole, eV": {"O88 1s": 1.45, "In40 3d": -0.05, "In23 3d": -0.34, "Zn44 2p": -0.26, "Zn60 2p": 0.21, "O134 1s": -0.11, "O68 1s": -0.05, "O227 1s": -0.01, "O75 1s": -0.23, "O89 1s": -0.01, "In39 3d": -0.33, "O92 1s": -0.3, "O133 1s": -0.14, "O98 1s": -0.31, "Ga3 2p": -0.15, "Ga15 2p": 0.0}}, {"charge": "−2", "net_spin_moment_mu_B": 0, "Fermi levels at which our DFT code's HSE06 has it lowest of the charges that stayed at the defect, in eV over the valence edge of amorphous InGaZnO₄ where that layer comes nearest, in a gap of 2.62 eV": [2.35, 2.62], "place": "3.6 Å into the amorphous InGaZnO₄ from interface 2", "new_bonds_angstrom": {"Ga12–O204": 2.09, "In23–O88": 2.44, "In23–O246": 2.08, "In38–O246": 2.13, "In40–O246": 2.2, "Zn55–O246": 2.09}, "broken_bonds_angstrom": {"Ga6–O201": 2.75, "Ga12–O111": 3.03, "In23–O81": 2.71}, "atoms_with_a_hole": [{"atom": "O246", "which": "added", "place": "3.6 Å into the amorphous InGaZnO₄ from interface 2", "bonds_angstrom": {"In23": 2.085, "Zn55": 2.091, "In38": 2.129, "In40": 2.2}, "iao_charge": -0.94, "O 1s shift, eV": {"HSE06": -1.6, "r²SCAN": -1.56, "PBEsol": -1.41}, "parts_of_PBEsol's_shift_eV": {"initial_state": -1.35, "final_state": -0.06}}, {"atom": "O88", "which": "2.8 Å from the defect's centre", "place": "3.8 Å into the amorphous InGaZnO₄ from interface 2", "bonds_angstrom": {"Ga3": 1.845, "Zn60": 2.162, "In40": 2.218, "In23": 2.437}, "iao_charge": -0.91, "O 1s shift, eV": {"HSE06": -0.49, "r²SCAN": -0.47, "PBEsol": -0.43}, "parts_of_PBEsol's_shift_eV": {"initial_state": -0.39, "final_state": -0.04}, "change_eV": {"HSE06": -0.46, "r²SCAN": -0.44, "PBEsol": -0.37}, "parts_of_PBEsol's_change_eV": {"initial_state": -0.3, "final_state": -0.07}}, {"atom": "In38", "which": "bonded to the added O", "place": "4.6 Å into the amorphous InGaZnO₄ from interface 2", "bonds_angstrom": {"O125": 2.03, "O246": 2.129, "O98": 2.164, "O189": 2.17, "O204": 2.217, "O68": 2.272}, "iao_charge": 1.15, "In 3d shift, eV": {"HSE06": -1.06, "r²SCAN": -1.01, "PBEsol": -0.92}, "parts_of_PBEsol's_shift_eV": {"initial_state": -0.95, "final_state": 0.03}, "change_eV": {"HSE06": -0.95, "r²SCAN": -0.89, "PBEsol": -0.83}, "parts_of_PBEsol's_change_eV": {"initial_state": -0.85, "final_state": 0.02}}], "near_atoms_angstrom": {"O246": [0.0, 0.0, 0.0], "In23": [-1.41, 0.76, -1.34], "Zn55": [2.05, -0.3, 0.25], "In38": [0.29, 1.82, 1.07], "In40": [-1.0, -1.2, 1.55], "O227": [0.88, -2.1, 1.08], "O204": [2.06, 1.65, -0.26], "O88": [-2.68, -0.6, 0.23], "O68": [-1.12, 0.69, 2.44], "O98": [-1.61, 2.27, 0.14], "O75": [-0.23, -0.04, -2.81], "Ga15": [1.01, -2.69, -0.68], "O189": [1.48, 0.78, 2.55], "O95": [2.31, -1.51, -1.43], "O134": [-0.67, -2.95, -1.39], "Zn60": [-2.8, 1.15, 1.5], "Zn42": [1.65, -0.43, -3.0]}, "PBEsol's initial-state changes of the near atoms' lines, with no hole, eV": {"In23 3d": -0.85, "Zn55 2p": -0.77, "In38 3d": -0.85, "In40 3d": -0.6, "O227 1s": -1.04, "O204 1s": -0.92, "O88 1s": -0.3, "O68 1s": -0.71, "O98 1s": -0.97, "O75 1s": -0.82, "Ga15 2p": -0.6, "O189 1s": -0.69, "O95 1s": -0.35, "O134 1s": -0.33, "Zn60 2p": -0.47, "Zn42 2p": -0.45}}], "agreement_of_the_functionals_on_the_changes": {"margin": 0.1, "all methods": {"on_each_atom's_sign": {"agree": 4, "disagree": 0, "too_close_to_tell": 1}, "on_each_pair's_order": {"agree": 10, "disagree": 0}}, "r²SCAN against HSE06": {"on_each_atom's_sign": {"agree": 4, "disagree": 0, "too_close_to_tell": 1}, "on_each_pair's_order": {"agree": 10, "disagree": 0}, "mean_difference": 0.012, "mean_absolute_difference_as_percent_of_the_mean_size": 3.1, "mean_absolute_difference_in_changes_between_atoms_as_percent_of_their_mean_size": 2.9}, "PBEsol against HSE06": {"on_each_atom's_sign": {"agree": 2, "disagree": 0, "too_close_to_tell": 1}, "on_each_pair's_order": {"agree": 3, "disagree": 0}, "mean_difference": 0.07, "mean_absolute_difference_as_percent_of_the_mean_size": 14.7, "mean_absolute_difference_in_changes_between_atoms_as_percent_of_their_mean_size": 12.9}}, "median minutes for one hole on 32 CPUs, with each functional starting from the last one's orbitals": {"PBEsol": 8.8, "r²SCAN": 7.4, "HSE06": 64.1}, "run_times": ["single points of the ground state in VASP, in PBEsol, then r²SCAN, then HSE06, 4 runs (245 to 246 atoms): 4,591 to 12,817 s each on 32 vCPUs (AMD EPYC, Intel Xeon).", "single points with a core hole in VASP, in PBEsol, then r²SCAN, then HSE06, 17 runs (245 to 246 atoms): 2,585 to 8,612 s each on 32 vCPUs (AMD EPYC, Intel Xeon).", "single points with a core hole in VASP, in PBEsol, then r²SCAN, 2 runs (246 atoms): 1,508 to 2,493 s each on 32 vCPUs (AMD EPYC)."]}